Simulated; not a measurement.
{"fragment": "Al(CH3)3", "formula": "AlC3H9", "covered_by": "CH2CHCH2*, 3 in the cell, or 3.2 a nm²", "face": "NiAl(110)", "about": "Part of a network of reactions for the thermal atomic layer deposition of NiAl on itself. The slab was cut from the crystal at rev-vdW-DF2's lattice (a = 2.881 Å), and is 6.2 Å thick, with its lowest 50% of atoms held and Al and Ni outermost. In rev-vdW-DF2 it had the lowest surface energy of 8 endings of 5 low-index faces that aren't polar, each in its smallest cell, at chemical potentials midway between those of the film's equilibria with its two neighbouring solids. In rev-vdW-DF2's tests of this slab with Cl, CO and an adatom, a finer k-mesh than the energies' moved an energy of adsorption by up to 0.02 eV (1.2%), a wider cell (where the site was the same) by 0.01 eV (1.1%), and more held layers by 0.04 eV (2.9%), where the percentages are of those energies' mean size.", "method": "Plane-wave PAW DFT in our DFT code. rev-vdW-DF2 made the structures and vibrations, from starts that learned potentials proposed, and r²SCAN+rVV10, optB88-vdW and RPBE are single points on those structures. optB88-vdW is close kin to rev-vdW-DF2, so their agreement shows little. RPBE has no dispersion, so it binds large fragments too weakly, to the slab and to each other. A star marks what is adsorbed. Energies are electronic, with no zero-point energy unless they say so. PET-MAD ran with D3 dispersion. The slab is Al32Ni32, with its lowest 32 atoms held, in a cell of 0.94 nm² by 25 Å, with a dipole correction. Its k-mesh is 2×2 shifted for structures and 3×3 for energies, which are extrapolated from a Gaussian smearing of 0.2 eV. Each energy had a search for lower electronic states. rev-vdW-DF2's also tested for a magnet, and the other methods have spin only where it found one. In a bond or a structure the slab's atoms are marked (s) and the layer's (l), and z is from the slab's highest atom under the layer alone. Atoms count as bonded within 1.22 times the sum of their covalent radii plus 0.1 Å, and hollows of different stacking aren't told apart. Wavenumbers are with the slab held still, so by the reduced mass the stretch of a bond to one of its atoms is too low, by up to about half where that atom is much the lighter. The layer is held still too, so the stretch of a heavy atom's bond to one of its light atoms can be several times too low. The layer's copies are spectators, and whatever the equation names is added to them. Every structure has that same count, which stay whole on the slab but are arranged anew, and its energy is taken against the layer alone, as its own search arranged it, which needn't be the lowest way. What is added can squeeze the spectators into the rest of a small cell, which can cost more than on a wide face at this coverage. Only a metal atom that is added, bare or in a complex, may bond to spectators, and not if one of its ligands is their like. Any other bond to one counts as another species, and so as another step. Whether such a layer would form, or last at a process's temperature, isn't tested here.", "the_layer_alone_in_rev-vdW-DF2": {"copies_by_their_bonds": {"C to 1 Ni (×3)": 2, "C to 1 Al; C to 1 Ni (×2)": 1}}, "known_errors": ["Against 9 binding energies of H, O and small molecules on Ru, Rh and Ir, derived from measurements, the mean absolute error was 0.33 eV (29% of the mean size) in rev-vdW-DF2, 0.49 (43%) in r²SCAN+rVV10, 0.33 (29%) in optB88-vdW and 0.29 (25%) in RPBE. In rev-vdW-DF2, all of them were too strong. RPBE's error is mostly that of NH₃ and two alkanes, which it binds too weakly or not at all. In rev-vdW-DF2, 7 differences between them of over 0.2 eV (0.61 on average) were 25% off, and 100% had the right sign. So rev-vdW-DF2 missed our pass mark (0.2 eV and 25%, with differences under 50% off and 85% right in sign). Trends between faces are barely tested. No measured case had a halogen, a precursor or a large ligand, or was on Mo or a compound.", "In all 26 whole reactions that were checked against tabulated enthalpies (of metal halides, carbonyls and RuO₄), all four methods put the way from the gaseous precursor to the film too far uphill, by a mean 1.6 to 1.9 eV a molecule (47% to 57% of the mean size). Their spread doesn't show this error, and how it's shared among the steps is unknown.", "That check is of clean faces. Among spectators only two values were checked, water's binding among O on Ru and CO's barrier to burning among O on Rh (with 0.44 of a layer, against the measured 0.5), and the mean absolute error was 0.18 eV (20% of the mean size) in rev-vdW-DF2, 0.33 (37%) in r²SCAN+rVV10, 0.18 (21%) in optB88-vdW and 0.27 (30%) in RPBE. These are too few for a pass.", "A lower arrangement may exist. A fragment that is no step's reactant has seldom had such a start.", "Of 161 random states and tops on covered faces, a search twice as long from another seed found one lower by over 0.1 eV for 29 (18%), by 1.12 eV at most, and only a higher one for 25. It found one for 1 of the 2 that had none.", "In 14 random cases with no spin in the narrower cells, VASP's r²SCAN+rVV10 gave the saddles' heights over their two ends within 0.008 eV of this program's on average (1.0% of their mean size), and 0.04 eV at worst."], "search": "The learned potential PET-MAD relaxed 56 starts, and then 48 changes to the lowest. The starts brought the free molecule down onto the layer or into a hole in it, or took its poses from the clean face, so a lower form may lie behind a barrier. Another learned potential relaxed the lowest again. DFT relaxed 6 of the proposed structures.", "reaction": "Al(CH3)3(g) → Al(CH3)3*", "its_energy_eV": {"covered": {"rev-vdW-DF2": -0.61, "r²SCAN+rVV10": -0.83, "optB88-vdW": -0.68, "RPBE": 0.91, "range": "1.74 eV, 230% of their mean size (0.22 eV without RPBE)", "signs": "differ, but only by RPBE's"}, "clean": {"rev-vdW-DF2": -0.91, "r²SCAN+rVV10": -1.08, "optB88-vdW": -0.93, "RPBE": 0.05}}, "rise_from_the_clean_face_eV": {"rev-vdW-DF2": 0.3, "r²SCAN+rVV10": 0.26, "optB88-vdW": 0.25, "RPBE": 0.86, "range": "0.61 eV, 146% of their mean size (0.05 eV without RPBE)", "signs": "agree"}, "entrance": "PET-MAD pressed the molecule through the layer onto the slab and lifted it off in several ways, and DFT relaxed only the highest point of the lowest one or two, with the height of its centre held and springs that keep its bonds from stretching far, which can raise it. A point whose layer then moved by over 0.8 Å is passed over, so the easiest way in may be lower. It lay 4.5 Å from the slab, and at -0.24 eV against the free molecule in rev-vdW-DF2. So no clear barrier over the gas was seen, but the potential may hide one further in.", "in_rev-vdW-DF2": {"bonded": "Al to 1 Ni", "bonded_on_the_clean_face": "Al to 2 Al and 2 Ni; C to 1 Al", "bonds_to_the_slab_Å": {"Al1–Ni(s)": [2.89]}, "own_bonds_Å": {"Al1–C2": 2.01, "Al1–C6": 2.01, "Al1–C10": 2.02}, "bader_charge_e": -0.17, "bader_charges_e": {"Al1": 2.1, "C2": -0.67, "C6": -0.66, "C10": -0.66}, "work_function_eV": {"the_layer_alone": 3.77, "with_it": 4.29}, "wavenumbers_cm-1": "69 83 89 99 129 139 164 188 204 231 243 249 511 538 560 564 589 611 673 682 690 1142 1147 1160 1396 1399 1402 1408 1417 1422 2901 2902 2909 2968 2973 2978 2984 3013 3018", "to_the_nearest_spectators_Å": ["H3–H(l) 1.86", "Al1–H(l) 2.99", "Al1–H(l) 3.08"], "structure_Å": "Al1 0.00 0.00 2.55; C2 -1.28 -1.49 2.99; H3 -1.61 -2.10 2.14; H4 -0.79 -2.16 3.72; H5 -2.18 -1.09 3.49; C6 -0.73 1.67 3.39; H7 -1.52 2.22 2.84; H8 0.04 2.39 3.68; H9 -1.20 1.31 4.33; C10 1.77 -0.42 3.41; H11 2.54 -0.95 2.83; H12 2.25 0.48 3.83; H13 1.53 -1.07 4.27; Ni(s) 0.64 0.67 -0.19; H(l) -2.46 -3.75 2.29; H(l) -2.94 0.45 2.25; H(l) 1.51 -2.66 2.25"}, "notes": ["Al(CH3)3* is bound differently on the clean face (Al to 2 Al and 2 Ni; C to 1 Al), so the two faces' values are of unlike states."], "run_times": ["a search for a fragment's layers with the learned potential PET-MAD (144 atoms): 3,710 s on 16 vCPUs (Intel Xeon).", "anneals by molecular dynamics, and relaxations with a learned potential, and not DFT (88 atoms): 107 s on one shared H100.", "relaxations with a learned potential, and not DFT, 2 runs (88 to 101 atoms): 1 to 2 s each on one shared H100.", "rev-vdW-DF2 relaxation of a slab in our DFT code, 11 runs (88 to 101 atoms): 68 to 637 s each on 16 vCPUs (AMD EPYC, Intel Xeon).", "rev-vdW-DF2 single point on a slab in our DFT code, with a search for lower electronic states, 7 runs (88 to 101 atoms): 19 to 807 s each on 16 vCPUs (AMD EPYC, Intel Xeon).", "a search for a fragment's poses with the learned potential PET-MAD (77 atoms): 284 s on 16 vCPUs (AMD EPYC).", "a search for a fragment's poses among spectators with the learned potential PET-MAD (101 atoms): 872 s on 16 vCPUs (AMD EPYC).", "r²SCAN+rVV10 single point on a slab in our DFT code, with a search for lower electronic states, 4 runs (88 to 101 atoms): 111 to 241 s each on 16 vCPUs (AMD EPYC, Intel Xeon).", "optB88-vdW single point on a slab in our DFT code, with a search for lower electronic states, 4 runs (88 to 101 atoms): 42 to 86 s each on 16 vCPUs (AMD EPYC, Intel Xeon).", "RPBE single point on a slab in our DFT code, with a search for lower electronic states, 4 runs (88 to 101 atoms): 23 to 49 s each on 16 vCPUs (AMD EPYC).", "rev-vdW-DF2 force constants of an adsorbate by finite differences in our DFT code, 3 runs (101 atoms): 329 to 830 s each on 16 vCPUs (AMD EPYC, Intel Xeon).", "rev-vdW-DF2 relaxation with a molecule's height held in our DFT code, with the learned potential PET-MAD choosing the steps, 2 runs (101 atoms): 100 s each on 16 vCPUs (AMD EPYC)."]}